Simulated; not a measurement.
{"formula": "LaFeAl4", "space_group": "Pmma", "property": "magnetic ground state among collinear orders", "method": {"name": "r²SCAN", "program": "dft", "known_error": "On metals of V to Ni other than oxides and halides in our tests, it told rightly whether a magnet has a net moment or is an antiferromagnet in 82 of 96, made strong magnets' net moments 14% too large on average, and gave moments to 13 of 22 that have no magnetic order. Its competing phases and elements may have used any of our builds. Put on one zero, their energies agreed within 0.13 meV per atom in nine of ten, but about one magnetic run in fifty ended in another state."}, "notes": ["The moments are spins alone, and a site's is that within a sphere whose radius is about 0.4 of its atom's shortest bond.", "A label such as Al1 counts that element's sites, in the structure's order.", "r²SCAN puts the magnetic metals Cr, Fe and Co too low in energy beside many of their compounds, so one that has been made can seem unstable, most of all where that element is among its competing phases.", "Plain r²SCAN's moments in the antiferromagnetic metals that we tested were about right where the measured ones are large, but 1 to 2 μB too high where those are about 2 μB or less. Plain r²SCAN also gives moments, small or large, to many metals that have no magnetic order."], "caution": "Some of these results are doubtful; see the notes after them.", "structure": {"cell": {"a": 7.693, "b": 4.11, "c": 7.025}, "sites": [["La", "2e", 0.25, 0, 0.3804], ["Fe", "2e", 0.25, 0, 0.814], ["Al", "2a", 0, 0, 0], ["Al", "2f", 0.25, 0.5, 0.0402], ["Al", "4j", 0.0724, 0.5, 0.7106]], "relaxed_in": "r²SCAN", "starting_structure": "a calculated one, made by putting other elements into a structure from the Materials Project or the Crystallography Open Database and relaxing it with the learned potential PET-OMat"}, "values": {"magnetic_order": "antiferromagnetic", "kind_of_order_is_decided_in_this_method": true, "net_moment_μB_per_formula_unit": 0.0, "site_moments_μB": {"Fe": [1.6, -1.6], "Al1": [0.03, -0.03]}, "list_of_orders": [{"order": "parallel spins (0.9 μB on Fe)", "energy_meV_per_magnetic_atom": -16.3}, {"order": "no moments", "energy_meV_per_magnetic_atom": 0}]}, "ground_state": {"method": "r²SCAN", "program": "dft", "energy_above_hull_meV_per_atom": 28}, "notes_on_the_results": {"notes": ["By their coarse meshes of k-points, the list's energies can be several meV off.", "Spins are opposed in all of the Fe–Fe pairs at 4.11 Å and in none at 4.65 Å. The spins form alternating (010) layers, 4.1 Å apart.", "This is the lowest state found from eight collinear starts. The list's distances and energies, per Fe, are from rougher runs with fewer k-points, on the structure relaxed from parallel spins. With the two compared states relaxed and with the full k-points, this state lies 65 meV per Fe below parallel spins.", "This order ends lower than any in the list, after a relaxation that strains the crystal by up to 1.0%."]}}